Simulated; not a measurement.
{"title": "Co dissolved in Mo₃Si", "series": ["Co in silicides, between the sites", "Co in silicides, on a metal's site", "Co in silicides, on a non-metal's site", "Guests in Mo₃Si, between the sites", "Guests in Mo₃Si, on the Mo site", "Guests in Mo₃Si, on the Si site"], "method": "Plane-wave PAW DFT in our DFT code, in a neutral periodic cell of the ideal crystal, of fixed size, at 0 K, with no zero-point energy or spin–orbit coupling. The learned potential PET-MAD-S 1.6 proposed starting structures, and gives none of the values. r²SCAN relaxed them with quicker settings: a 2×2×2 k-mesh, a smearing of 0.2 eV, coarser grids, larger cores for a host's late metals, and plane waves that fade out around 390 eV. r²SCAN's energies are single points at those structures, on a 5×5×5 mesh (interpolated from a coarser one) with that cutoff at 510 eV and a search for lower electronic and magnetic states, and are extrapolated from a smearing of 0.1 eV to none. PBEsol, RPBE and optB86b-vdW gave single points on the coarse mesh, with spin only where r²SCAN has moments and with those structures stretched to each one's own lattice, and take r²SCAN's correction for the mesh.", "definitions": "A solution energy is that of putting one guest atom in the crystal, and is positive where that costs energy. The guest comes from hexagonal close-packed Co, whose atoms' moments, in μB, are 1.8 in r²SCAN, 1.6 in PBEsol, 1.6 in RPBE and 1.6 in optB86b-vdW. A removed host atom goes to a reservoir at either of two limits. Each is where the host meets that pure element (body-centred cubic Mo; diamond-cubic Si) or, if that comes first, where the other element's vacancies cost nothing. Each method has its own limits, which are named as in r²SCAN. These are outer bounds, which ignore antisites, the host's other compounds and any that the guest would form. A relaxation volume is by how much the defect would swell a free crystal, from the cell's pressure. The strain energy is roughly what that swelling would take off the solution energy, and hasn't been taken off. A route's highest saddle includes the making of any vacancy, and so is its activation energy in equilibrium, along its easiest direction. Routes and sites that aren't listed aren't compared, and may be lower.", "known_errors": "These solution energies haven't been checked against measurements. Interstitials' barriers in compounds haven't been checked against measurements. In compounds, activation energies were on average 51% off the measured ones, and 9 of 10 were too high. That misses our mark for the values. In tests, a final mesh 1.6 times as dense moved 9 solution energies by 0.03 eV on average (0.9% of their size, and 0.06 eV at most). Cells of twice the size moved 15 solution energies by 0.05 eV on average (1.4% of their size, and 0.19 eV at most). VASP in our DFT code's place moved 9 solution energies by 0.01 eV on average (0.3% of their size, and 0.03 eV at most).", "doubts": ["Some of these results are doubtful; see the notes after them."], "host": {"name": "Mo₃Si", "structure": "Cr₃Si type (A15)", "space_group": "Pm-3n (223)", "r²SCAN lattice constants, Å": [4.884, 4.884, 4.884], "r²SCAN bulk modulus, GPa": 264, "supercell": "128 sites, at least 13.81 Å from their images", "formation energy, eV per atom": {"r²SCAN": -0.33, "PBEsol": -0.37, "RPBE": -0.31, "optB86b-vdW": -0.31}, "r²SCAN mean Bader charges, e": {"Mo": 0.2, "Si": -0.62}, "r²SCAN chemical potentials, in eV from the pure elements'": {"Mo-rich": {"Mo": 0.0, "Si": -1.32}, "Si-rich": {"Mo": -0.44, "Si": 0.0}}}, "sites": {"on the Mo site": {"solution energy, eV": {"against pure Mo": {"r²SCAN": 1.29, "PBEsol": 1.11, "RPBE": 1.06, "optB86b-vdW": 1.08}, "Mo-rich": {"r²SCAN": 1.29, "PBEsol": 1.11, "RPBE": 1.06, "optB86b-vdW": 1.08}, "Si-rich": {"r²SCAN": 0.85, "PBEsol": 0.62, "RPBE": 0.65, "optB86b-vdW": 0.68}}, "agreement": "r²SCAN, PBEsol, RPBE and optB86b-vdW put its value against pure Mo from 1.06 to 1.29 eV, a spread of 18% of r²SCAN's value.", "in r²SCAN": {"guest's nearest atoms' distances, Å": {"Mo": [2.42, 2.43, 2.98, 2.98, 2.98, 2.98, 2.98, 2.98, 2.98, 2.98], "Si": [2.68, 2.68, 2.68, 2.68]}, "guest's Bader charge, e": -0.04, "guest's Bader volume, Å³": 11.8, "guest's moment, μB": 1.56, "relaxation volume, Å³": -3.4, "guest's moment in the other methods, μB": {"PBEsol": 0.0, "RPBE": 0.7, "optB86b-vdW": 0.0}, "those distances in the perfect crystal, Å": {"Mo": [2.44, 2.44, 2.99, 2.99, 2.99, 2.99, 2.99, 2.99, 2.99, 2.99], "Si": [2.73, 2.73, 2.73, 2.73]}, "guest's distance from the site, Å": 0.01, "largest move of a host atom, Å": 0.05, "strain energy of the fixed cell, eV": 0.01, "atoms around the guest (x y z from it, Å)": "Mo -2.42 0.00 0.00; Mo 2.43 0.00 0.00; Si -1.19 0.00 -2.40; Si -1.19 0.00 2.40; Si 1.20 -2.39 0.00; Si 1.20 2.39 0.00; Mo -1.22 -2.43 1.22; Mo -1.22 -2.43 -1.22; Mo -1.22 2.43 1.22; Mo -1.22 2.43 -1.22; Mo 1.23 -1.22 2.43; Mo 1.23 -1.22 -2.43; Mo 1.23 1.22 2.43; Mo 1.23 1.22 -2.43"}}, "on the Si site": {"solution energy, eV": {"against pure Si": {"r²SCAN": 1.68, "PBEsol": 1.62, "RPBE": 1.43, "optB86b-vdW": 1.42}, "Mo-rich": {"r²SCAN": 0.36, "PBEsol": 0.14, "RPBE": 0.21, "optB86b-vdW": 0.19}, "Si-rich": {"r²SCAN": 1.68, "PBEsol": 1.62, "RPBE": 1.43, "optB86b-vdW": 1.42}}, "agreement": "r²SCAN, PBEsol, RPBE and optB86b-vdW put its value against pure Si from 1.42 to 1.68 eV, a spread of 15% of r²SCAN's value.", "in r²SCAN": {"guest's nearest atoms' distances, Å": {"Mo": [2.72, 2.72, 2.72, 2.72, 2.72, 2.72, 2.73, 2.73, 2.73, 2.73, 2.73, 2.73]}, "guest's Bader charge, e": -0.39, "guest's Bader volume, Å³": 12.4, "guest's moment, μB": 1.62, "relaxation volume, Å³": -0.1, "guest's moment in the other methods, μB": {"PBEsol": 0.0, "RPBE": 0.88, "optB86b-vdW": 0.42}, "those distances in the perfect crystal, Å": {"Mo": [2.73, 2.73, 2.73, 2.73, 2.73, 2.73, 2.73, 2.73, 2.73, 2.73, 2.73, 2.73]}, "guest's distance from the site, Å": 0.0, "largest move of a host atom, Å": 0.02, "strain energy of the fixed cell, eV": 0.0, "atoms around the guest (x y z from it, Å)": "Mo 1.22 0.00 2.43; Mo -1.22 0.00 -2.43; Mo 2.43 1.22 0.00; Mo 0.00 2.43 -1.22; Mo 0.00 -2.43 1.22; Mo -2.43 -1.22 0.00; Mo 0.00 2.44 1.23; Mo 0.00 -2.44 -1.23; Mo 2.44 -1.23 0.00; Mo -2.44 1.22 0.00; Mo -1.23 0.00 2.44; Mo 1.23 0.00 -2.44"}}, "added, as an interstitial": {"solution energy, eV": {"r²SCAN": 4.73, "PBEsol": 4.44, "RPBE": 4.29, "optB86b-vdW": 4.27}, "agreement": "r²SCAN, PBEsol, RPBE and optB86b-vdW put it from 4.27 to 4.73 eV, a spread of 10% of r²SCAN's value.", "in r²SCAN": {"form": "The guest lies off the sites, 1.72 Å from the nearest.", "guest's nearest atoms' distances, Å": {"Mo": [2.17, 2.17, 2.18], "Si": [2.24, 2.24]}, "guest's Bader charge, e": -0.84, "guest's Bader volume, Å³": 11.7, "guest's moment, μB": 0.0, "relaxation volume, Å³": 16.2, "atoms around the guest (x y z from it, Å)": "Mo 1.54 0.01 1.54; Mo 0.01 1.54 -1.54; Mo -1.54 -1.54 0.00; Si -1.29 1.30 1.30; Si 1.30 -1.29 -1.30; Mo -1.22 -1.22 2.42; Mo -2.41 1.23 -1.23; Mo 1.23 -2.42 1.23; Mo -1.22 -1.22 -2.42; Mo 1.24 2.43 1.23; Mo 2.43 1.23 -1.23", "strain energy of the fixed cell, eV": 0.12}}}, "compared": {"Mo-rich": {"lowest of these sites": {"r²SCAN": "Si site", "PBEsol": "Si site", "RPBE": "Si site", "optB86b-vdW": "Si site"}, "each route's highest saddle over the guest on its lowest site, eV": {"as an interstitial": {"r²SCAN": 5.17, "PBEsol": 5.07, "RPBE": 4.81, "optB86b-vdW": 4.82}, "by Mo vacancies": {"r²SCAN": 5.14, "PBEsol": 5.14, "RPBE": 4.6, "optB86b-vdW": 4.76}}, "lowest of these routes": {"r²SCAN": "by Mo vacancies", "PBEsol": "as an interstitial", "RPBE": "by Mo vacancies", "optB86b-vdW": "by Mo vacancies"}}, "Si-rich": {"lowest of these sites": {"r²SCAN": "Mo site", "PBEsol": "Mo site", "RPBE": "Mo site", "optB86b-vdW": "Mo site"}, "each route's highest saddle over the guest on its lowest site, eV": {"as an interstitial": {"r²SCAN": 4.67, "PBEsol": 4.59, "RPBE": 4.37, "optB86b-vdW": 4.34}, "by Mo vacancies": {"r²SCAN": 3.77, "PBEsol": 3.68, "RPBE": 3.34, "optB86b-vdW": 3.47}}, "lowest of these routes": {"r²SCAN": "by Mo vacancies", "PBEsol": "by Mo vacancies", "RPBE": "by Mo vacancies", "optB86b-vdW": "by Mo vacancies"}}}, "notes_on_the_results": {"doubts": ["The route by Mo vacancies has doubts, which its own record lists."]}, "run_times": ["r²SCAN relaxation of the perfect supercell, in our DFT code (128 atoms): 153 s on 16 vCPUs (Intel Xeon).", "r²SCAN single points at the full cutoff, on the fine mesh with a search for lower electronic states, and on the coarse mesh, in our DFT code, 5 runs (128 to 129 atoms): 41 to 113 s each on one H100.", "single points in PBEsol, RPBE, optB86b-vdW, in our DFT code, 4 runs (128 to 129 atoms): 14 to 60 s each on one H100.", "relaxations of a reference crystal or molecule in each functional, in our DFT code, 8 runs (1 to 8 atoms): 6 to 30 s each on 8 vCPUs (AMD EPYC).", "a search for single sites' forms with the learned potential PET-MAD-S 1.6, which only proposes structures, 2 runs (128 atoms): 96 to 118 s each on 4 vCPUs (Intel Xeon).", "r²SCAN relaxations of one site, in our DFT code, 2 runs (128 atoms): 570 to 870 s each on 8 vCPUs (AMD EPYC 9755).", "a search for forms and paths with the learned potential PET-MAD-S 1.6, which only proposes structures (129 atoms): 838 s on 8 vCPUs (Intel Xeon).", "a stretch of the search for the lowest path, which is many r²SCAN relaxations and elastic bands, in our DFT code (129 atoms): 118 s on one H100."]}